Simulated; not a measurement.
{"formula": "Ni3Mo2O8(SeO3)", "space_group": "P-1", "property": "refractive index and optical absorption", "method": {"name": "r²SCAN+U by independent particles, moved to HSE06's gap, without excitons, local fields, phonons or spin–orbit coupling", "program": "dft", "known_error": "We have no test on magnets, and in our tests on 54 other crystals with direct gaps over 1.2 eV, it missed the refractive index measured below the gap by 3% on average."}, "notes": ["In a magnet one shift for all transitions is crude, and those within an ion's own shell, which colour many such crystals, are missing.", "The onsets share the error of HSE06's gap. In our tests on 44 magnetic insulators of 3d metals, HSE06 missed the measured gap, mostly an edge of absorption, by 0.7 eV on average, and was usually too wide.", "Coordinates of k are in the reciprocal axes of the conventional cell.", "The remaining notes are on the crystal's structure and ground state.", "In our tests on oxides of divalent Mn or Ni, the gap in r²SCAN with a U was mostly too narrow, by up to 1.8 eV.", "r²SCAN+U can choose the wrong magnetic order, or give one to a crystal that really has none."], "caution": "The crystal's structure or ground state is in some doubt; see the notes after the results.", "structure": {"cell": {"a": 6.47, "b": 6.474, "c": 9.998, "alpha": 74.05, "beta": 86.36, "gamma": 84.83}, "sites": [["Ni", "2i", 0.037, 0.3052, 0.1268], ["Ni", "2i", 0.2281, 0.6858, 0.6135], ["Ni", "2i", 0.3317, 0.322, 0.8699], ["Mo", "2i", 0.1126, 0.711, 0.2331], ["Mo", "2i", 0.2146, 0.2842, 0.4993], ["Se", "2i", 0.4679, 0.8559, 0.8196], ["O", "2i", 0.0108, 0.3621, 0.9124], ["O", "2i", 0.066, 0.9871, 0.1908], ["O", "2i", 0.086, 0.3432, 0.3248], ["O", "2i", 0.1248, 0.6506, 0.4343], ["O", "2i", 0.203, 0.0079, 0.557], ["O", "2i", 0.2177, 0.3515, 0.6736], ["O", "2i", 0.2837, 0.6668, 0.816], ["O", "2i", 0.3317, 0.9944, 0.9163], ["O", "2i", 0.3543, 0.3084, 0.0713], ["O", "2i", 0.3736, 0.6702, 0.1951], ["O", "2i", 0.4706, 0.3191, 0.4436]], "relaxed_in": "r²SCAN+U (U = 2.4 eV on Ni and 2.7 eV on Mo)", "starting_structure": "a measured one from the Crystallography Open Database"}, "values": {"refractive_index_at_long_wavelengths": 2.2, "electronic_permittivity": 4.83, "refractive_index_at_589_nm": 2.28, "refractive_index_at_589_nm_by_polarisation": {"at 39° from c": 2.23, "at 19° from b": 2.3, "at 21° from a": 2.31}, "birefringence_at_long_wavelengths": 0.074, "birefringence_at_589_nm": 0.081, "abbe_number": 20, "onset_of_direct_absorption_at_1_per_μm_eV": 3.96, "onset_above_band_gap_eV": 0.43, "onset_of_direct_absorption_at_10_per_μm_eV": 4.32, "direct_absorption_at_589_nm_per_μm": 0, "efficiency_of_an_ideal_solar_cell_0.5_μm_thick_by_direct_absorption_percent": 0.1}, "ground_state": {"method": "r²SCAN+U", "program": "dft", "energy_above_hull_meV_per_atom": 0, "magnetic_order": "ferromagnetic", "kind_of_order_is_decided_in_this_method": false}, "notes_on_the_results": {"notes": ["Every transition is moved up by 0.89 eV, which makes the least direct gap 3.67 eV, as in HSE06. The band gap in HSE06 is 3.52 eV, and without a phonon or the flip of a spin nothing is absorbed between the two.", "The transition across r²SCAN+U's least direct gap, at the zone-boundary point k = (0.5, 0.5, 0.5), is weak: its Kane energy 2|p|²/m is 0.01 eV, as a mean over polarisations. The first transition at that point whose mean Kane energy is 1 eV or more lies 1.16 eV higher.", "Some polarisation reaches 1 per μm at 3.92 eV, and at 4.02 eV all of them do, a spread of 0.10 eV. The first polarisation lies at 7° from c and the last at 33° from b, 78° apart.", "Up to 11 eV, the mean ε₂, smoothed, has peaks of 6.2 at 5.4 eV and 5.1 at 8.4 eV.", "The remaining notes are on the crystal's structure and ground state.", "The magnetic order is undecided, since the lowest states are too close to rank with confidence.", "The gap depends on the order: in r²SCAN+U and on the same k-points, another state, with opposed spins and no net moment, has a gap that is 0.14 eV wider."]}, "run_times": {"this_property": ["HSE06 single point with band energies (34 atoms, 24 k-points, bands at 7 k-points, spin-polarised): 2.5 min on 32 vCPUs (Intel Xeon).", "r²SCAN+U single point with independent-particle optics, 2 runs (34 atoms, 108 k-points, spin-polarised): 3.2 min (1 k-point for the optics, 101 empty bands) and 37 min (141 empty bands) on 16 vCPUs (AMD EPYC).", "Together these used 12 vCPU-hours."]}}